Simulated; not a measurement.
{"formula": "Nb11Co4Ir9", "space_group": "Cmmm", "property": "magnetic ground state among collinear orders", "method": {"name": "r²SCAN", "program": "dft", "known_error": "On metals of V to Ni other than oxides and halides in our tests, it told rightly whether a magnet has a net moment or is an antiferromagnet in 82 of 96, made strong magnets' net moments 14% too large on average, and gave moments to 13 of 22 that have no magnetic order. Its competing phases and elements may have used any of our builds. Put on one zero, their energies agreed within 0.13 meV per atom in nine of ten, but about one magnetic run in fifty ended in another state."}, "notes": ["The moments are spins alone, and a site's is that within a sphere whose radius is about 0.4 of its atom's shortest bond.", "The values with spin–orbit coupling rest on a further run, with no atom moved and the spins started along c. All the others leave it out.", "r²SCAN puts the magnetic metals Cr, Fe and Co too low in energy beside many of their compounds, so one that has been made can seem unstable, most of all where that element is among its competing phases.", "Plain r²SCAN's moments in the antiferromagnetic metals that we tested were about right where the measured ones are large, but 1 to 2 μB too high where those are about 2 μB or less. Plain r²SCAN also gives moments, small or large, to many metals that have no magnetic order."], "caution": "Some of these results are doubtful; see the notes after them.", "structure": {"cell": {"a": 12.14, "b": 20.104, "c": 2.979}, "sites": [["Nb", "2a", 0, 0, 0], ["Nb", "4g", 0.2954, 0, 0], ["Nb", "4i", 0, 0.1727, 0], ["Nb", "4i", 0, 0.3732, 0], ["Nb", "8p", 0.2215, 0.1721, 0], ["Co", "8q", 0.1566, 0.4041, 0.5], ["Ir", "2c", 0.5, 0, 0.5], ["Ir", "8q", 0.1155, 0.2719, 0.5], ["Ir", "8q", 0.129, 0.0741, 0.5]], "relaxed_in": "r²SCAN", "starting_structure": "a calculated one from the Alexandria database"}, "values": {"magnetic_order": "antiferromagnetic", "kind_of_order_is_decided_in_this_method": true, "net_moment_μB_per_formula_unit": 0.0, "site_moments_μB": {"Co": [0.76, -0.76]}, "with_spin_orbit": {"sizes_of_spin_moments_μB": {"Co": 0.76}}, "without_it_on_the_same_k_points": {"sizes_of_spin_moments_μB": {"Co": 0.76}}, "list_of_orders": [{"order": "the ground state's order (spins opposed in all of the Co–Co pairs at 3.80 Å, all at 3.86 Å and all at 6.60 Å)", "energy_meV_per_magnetic_atom": -12.6}, {"order": "spins opposed in all of the Co–Co pairs at 3.80 Å, all at 3.86 Å and none at 6.60 Å", "energy_meV_per_magnetic_atom": -11.0}, {"order": "spins opposed in all of the Co–Co pairs at 3.80 Å, none at 3.86 Å and none at 6.60 Å", "energy_meV_per_magnetic_atom": -6.5}, {"order": "spins opposed in all of the Co–Co pairs at 3.80 Å, none at 3.86 Å and all at 6.60 Å", "energy_meV_per_magnetic_atom": -4.4}, {"order": "parallel spins (0.6 μB on Co)", "energy_meV_per_magnetic_atom": 0}]}, "ground_state": {"method": "r²SCAN", "program": "dft", "energy_above_hull_meV_per_atom": 25}, "notes_on_the_results": {"notes": ["By their coarse meshes of k-points, the list's energies can be several meV off.", "Spins are parallel out to 2.98 Å, and opposed in all of the Co–Co pairs at 3.80 Å and in all at 3.86 Å. The spins form (120) layers 1.2 to 1.5 Å apart, three up and three down.", "This is the lowest state found from 18 collinear starts. The list's distances and energies, per Co, are from rougher runs with fewer k-points, on the structure relaxed from parallel spins. With the full k-points, and relaxed only where that promised a gain, this state lies 10.7 meV per Co below parallel spins. Relaxing this order promised next to no gain, so its structure is the one to which the parallel start relaxed. The list leaves out further states, from −4.4 up."]}}